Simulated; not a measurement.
{"material": "amorphous SiO₂/largely crystalline HfO₂ with an oxide layer of 50% Dy and 50% Sr", "family": "dipole layers between amorphous silica and largely crystalline hafnia", "design": {"dopant": "Dy", "codopant": "Sr", "share": 50}, "added_cations_1e14_per_cm2": {"Dy": 3.63, "Sr": 3.63}, "method": "Learned potentials made this structure. NEP89 quenched the two films, and PET-MAD relaxed them, and then, with every mass set to 25 u, melted the middle of the stack at 5000 K, held it at 3200 K for 4.5 ps, cooled it to 1400 K in 9 ps and then to 100 K, and relaxed it. r²SCAN in our DFT code at 500 eV (PAW, Γ point, dipole correction) then relaxed it for up to 12 steps, towards 0.12 eV/Å. Atoms tagged 0 stayed where the potentials put them, and those tagged 2 moved as one body. The undoped stacks' and crystalline oxides' values were calculated beforehand in our DFT code, with the same PAW files. A threshold shift is the vacuum step of a blank, which is the same stack with a layer of HfO₂, less this stack's. The learned potential is poor for open 4f shells, so it melted Y in place of Dy, and only the DFT relaxation tells the two apart. There Dy is trivalent, with its 4f electrons held in the core, so their levels are left out of the gap.", "check_against_measurements": "This method missed its check: for six elements, differences between mean shifts were 0.32 V off, where 0.25 was allowed and predicting no change gives 0.44. That supports a large change's direction, and not its size. The other quantities are unchecked. Measured with Dy alone, in other stacks: about −0.25 V from a 1 nm cap, of which an unknown share reached the interface (Van Elshocht et al., Journal of Vacuum Science and Technology B 27, 209, 2009). Measured with Sr alone, in other stacks: the most negative of five caps of unknown dose (Kirsch et al., Applied Physics Letters, 2008), whose shifts were 0.25 to 0.6 V in size (Sivasubramani et al., VLSI Symposium 2007).", "limits": "There is no silicon channel, gate metal or fixed charge, and the layer was put at the interface by hand. The potentials have no explicit long-range electrostatics. PET-MAD's energies favour large dipoles more than r²SCAN's do, so it probably exaggerates differences between layers. The slab's free faces can set its gap. The melt's height is fixed by an assumed volume for each oxide, which the added thickness mostly repeats.", "note": "This is one small glass. Its step scatters from glass to glass by 0.6 to 1.2 V, depending on the layer, so only the mean of many is a prediction. A state's shares are as our DFT code divides it among the atoms, and another division would give other shares.", "caution": "Some of these results are doubtful; see the notes after them.", "zero_of_the_shifts": "The blank only adds HfO₂ to HfO₂, which should shift nothing, yet its vacuum step lies 0.26 ± 0.05 V from that of the stack with no layer, for an unknown cause. So the zero of these shifts is unsure by about that much, and those from the blank were mostly more negative than the measured ones.", "threshold_shift_of_all_cells_V": {"mean": -0.905, "standard_error": 0.085, "cells": 127, "mean_from_the_stack_with_no_layer": -0.65}, "r2SCAN": {"vacuum_step_hafnia_less_silica_eV": -0.072, "slab_gap_eV": 4.281, "highest_filled_state_shares": {"O": 0.96, "Si": 0.0, "Hf": 0.04, "Dy": 0.0, "Sr": 0.0}, "lowest_empty_state_shares": {"O": 0.67, "Si": 0.24, "Hf": 0.02, "Dy": 0.01, "Sr": 0.06}, "threshold_shift_V": -0.662, "largest_force_left_eV_per_angstrom": 0.086, "dopants": {"Dy": {"effective_coordination_number": 5.52, "oxygen_bond_angstrom": 2.252, "share_of_its_oxygens_on_Si": 0.63, "share_of_its_oxygens_on_Hf": 0.53}, "Sr": {"effective_coordination_number": 5.52, "oxygen_bond_angstrom": 2.562, "share_of_its_oxygens_on_Si": 0.74, "share_of_its_oxygens_on_Hf": 0.35}}, "Si_O_Si_bridges": 40, "oxygens_on_one_Si": 17, "O_O_bonds": 0}, "structure_from_the_learned_potentials": {"cell_angstrom": [10.5, 10.5, 29.0], "elements": "O O Si O O O O O O O Si O O O Si Si O O Si Si O O Si Si O O Si O Si Si O Si Si Si Si Si O Si Si O Si O Si O O O O O Si O O O O O O Si O O O O O O O Si O O Si O O O O O O Hf Hf Hf O O O Hf O O O O O Hf O O O Hf Hf Hf O O O Hf O O O O O Hf O O O O O O O Hf O O O O Hf O Hf O O Hf Hf O O O Hf O O O O O Hf O Hf Hf Hf Hf O Hf O O O Hf O Hf Dy Sr O O Sr O O Dy O O O O Sr Dy Dy O O Sr", "tags": "101000101101001011110110100000111000111111111010111100001000001000010111221122212111221111121222212112122121221211111212211122222221111211122221111111111111111111", "positions_angstrom": [[8.625, 8.937, 10.236], [10.096, 2.97, 6.334], [1.23, 9.496, 11.308], [10.276, 7.886, 8.457], [8.275, 9.634, 7.814], [0.673, 5.413, 7.576], [7.958, 4.184, 10.681], [6.567, 9.819, 5.669], [1.068, 6.256, 9.99], [1.528, 0.399, 12.078], [7.968, 6.648, 6.683], [2.227, 0.332, 19.177], [10.433, 0.871, 7.879], [6.603, 4.826, 8.675], [0.64, 9.172, 16.204], [10.237, 1.318, 6.324], [2.622, 4.186, 10.365], [6.976, 1.311, 12.742], [6.302, 10.302, 13.025], [2.089, 5.599, 11.071], [8.426, 7.992, 5.827], [1.307, 5.775, 12.471], [8.012, 5.565, 15.378], [3.906, 7.888, 8.233], [3.517, 6.351, 10.994], [9.047, 0.356, 5.7], [1.273, 0.52, 8.71], [5.052, 3.951, 6.854], [8.095, 9.594, 6.201], [8.754, 8.41, 8.766], [5.298, 3.968, 10.796], [3.858, 7.885, 11.264], [3.95, 3.247, 10.322], [2.573, 0.771, 6.17], [4.541, 2.48, 7.304], [5.128, 10.182, 6.334], [4.694, 8.016, 12.603], [8.611, 1.479, 12.553], [8.755, 9.028, 11.874], [6.971, 9.418, 11.808], [6.546, 4.928, 10.311], [9.084, 2.366, 13.785], [1.89, 1.863, 11.393], [2.509, 8.64, 11.756], [3.546, 2.01, 11.294], [2.347, 10.496, 7.605], [6.753, 9.388, 14.298], [4.578, 6.407, 8.084], [8.527, 2.902, 9.768], [9.159, 2.1, 11.108], [6.496, 6.311, 11.062], [7.437, 1.974, 9.133], [7.896, 7.128, 8.252], [5.435, 1.147, 7.016], [3.135, 2.264, 6.508], [9.962, 4.317, 7.296], [9.168, 10.462, 12.602], [4.354, 2.448, 8.911], [2.32, 7.533, 7.994], [6.473, 6.124, 6.326], [8.878, 5.3, 6.573], [1.109, 0.936, 5.489], [4.246, 8.511, 9.752], [0.96, 6.769, 8.47], [9.624, 3.639, 8.743], [4.681, 8.892, 7.22], [5.628, 5.337, 7.477], [1.533, 1.735, 9.761], [3.78, 10.468, 5.41], [8.604, 7.733, 12.867], [1.199, 2.858, 12.396], [1.13, 9.755, 9.723], [6.043, 5.672, 21.579], [7.298, 2.17, 23.16], [8.91, 3.767, 18.182], [6.249, 2.092, 19.409], [8.766, 5.674, 21.766], [6.044, 2.17, 21.578], [6.006, 0.421, 23.535], [8.954, 7.458, 17.866], [6.004, 7.427, 23.535], [4.929, 2.355, 17.818], [4.873, 3.888, 19.968], [9.419, 5.62, 14.539], [0.751, 3.922, 23.527], [9.882, 7.422, 22.054], [1.88, 8.976, 17.289], [2.257, 5.485, 17.815], [7.495, 0.375, 19.668], [3.628, 0.706, 17.461], [9.012, 0.441, 18.202], [7.3, 9.169, 23.16], [7.339, 4.038, 19.383], [3.518, 2.173, 21.775], [6.046, 9.167, 21.577], [9.88, 3.922, 22.052], [0.752, 0.422, 23.528], [7.562, 9.357, 17.626], [8.768, 9.171, 21.767], [10.133, 3.9, 19.899], [10.223, 7.818, 16.104], [4.63, 7.425, 22.065], [10.118, 7.299, 19.924], [8.447, 7.42, 23.584], [3.192, 3.922, 23.587], [4.928, 7.439, 19.937], [6.004, 3.924, 23.536], [9.84, 5.619, 17.977], [8.445, 3.922, 23.579], [2.043, 9.171, 23.16], [2.417, 2.404, 17.762], [0.75, 7.422, 23.528], [4.477, 8.058, 15.647], [10.196, 2.198, 17.942], [6.115, 9.099, 16.208], [4.918, 5.536, 17.905], [1.119, 2.133, 19.423], [0.794, 5.666, 21.571], [2.807, 0.627, 15.684], [2.044, 5.67, 23.159], [7.299, 5.672, 23.16], [2.152, 3.914, 19.841], [4.985, 0.477, 19.901], [7.661, 2.008, 17.768], [9.881, 0.423, 22.054], [3.516, 9.175, 21.775], [3.192, 0.423, 23.59], [3.516, 5.674, 21.773], [0.791, 2.17, 21.573], [8.447, 0.421, 23.582], [4.632, 0.423, 22.066], [9.979, 9.12, 18.325], [0.917, 5.686, 19.43], [1.106, 9.135, 19.48], [6.206, 9.237, 19.471], [4.632, 3.924, 22.063], [7.666, 6.952, 16.227], [3.534, 3.986, 18.385], [7.356, 7.276, 19.14], [0.793, 9.167, 21.573], [8.764, 2.171, 21.766], [2.045, 2.172, 23.159], [3.19, 7.422, 23.588], [6.099, 5.728, 19.501], [6.54, 7.051, 13.069], [9.79, 4.316, 12.48], [10.23, 0.034, 16.302], [4.757, 0.128, 12.934], [0.746, 1.463, 14.627], [8.048, 4.298, 16.405], [2.143, 7.442, 19.528], [0.09, 7.314, 13.842], [1.29, 9.086, 14.64], [10.216, 0.527, 19.915], [5.362, 0.383, 16.042], [4.84, 9.257, 17.966], [6.579, 2.518, 15.57], [3.492, 9.515, 14.305], [3.538, 7.354, 17.793], [6.816, 5.281, 14.31], [0.006, 8.634, 11.853], [5.943, 0.428, 9.948]]}, "structure_after_r2SCAN": {"cell_angstrom": [10.5, 10.5, 29.0], "elements": "O O Si O O O O O O O Si O O O Si Si O O Si Si O O Si Si O O Si O Si Si O Si Si Si Si Si O Si Si O Si O Si O O O O O Si O O O O O O Si O O O O O O O Si O O Si O O O O O O Hf Hf Hf O O O Hf O O O O O Hf O O O Hf Hf Hf O O O Hf O O O O O Hf O O O O O O O Hf O O O O Hf O Hf O O Hf Hf O O O Hf O O O O O Hf O Hf Hf Hf Hf O Hf O O O Hf O Hf Dy Sr O O Sr O O Dy O O O O Sr Dy Dy O O Sr", "tags": "101000101101001011110110100000111000111111111010111100001000001000010111221122212111221111121222212112122121221211111212211122222221111211122221111111111111111111", "positions_angstrom": [[8.77, 8.92, 10.219], [10.096, 2.97, 6.334], [1.347, 9.51, 11.283], [10.276, 7.886, 8.457], [8.275, 9.634, 7.814], [0.673, 5.413, 7.576], [8.001, 4.198, 10.682], [6.567, 9.819, 5.669], [1.103, 6.251, 9.986], [1.672, 0.398, 12.03], [7.968, 6.648, 6.683], [2.705, 0.384, 18.819], [10.433, 0.871, 7.879], [6.603, 4.826, 8.675], [1.044, 9.184, 15.924], [10.237, 1.318, 6.324], [2.69, 4.212, 10.283], [7.258, 1.404, 12.965], [6.519, 10.419, 12.928], [2.192, 5.612, 11.008], [8.426, 7.992, 5.827], [1.476, 5.77, 12.435], [8.242, 5.64, 15.213], [3.906, 7.888, 8.233], [3.615, 6.365, 10.899], [9.047, 0.356, 5.7], [1.273, 0.52, 8.71], [5.052, 3.951, 6.854], [8.095, 9.594, 6.201], [8.754, 8.41, 8.766], [5.352, 3.976, 10.804], [3.963, 7.89, 11.194], [4.006, 3.273, 10.31], [2.573, 0.771, 6.17], [4.541, 2.48, 7.304], [5.128, 10.182, 6.334], [4.857, 8.075, 12.474], [8.893, 1.506, 12.647], [8.884, 9.084, 11.834], [7.178, 9.645, 11.657], [6.594, 4.945, 10.312], [9.421, 2.406, 13.85], [1.963, 1.867, 11.379], [2.616, 8.621, 11.693], [3.612, 2.032, 11.265], [2.347, 10.496, 7.605], [6.918, 9.329, 14.06], [4.578, 6.407, 8.084], [8.566, 2.889, 9.813], [9.278, 2.157, 11.156], [6.546, 6.344, 11.032], [7.467, 1.943, 9.229], [7.896, 7.128, 8.252], [5.435, 1.147, 7.016], [3.135, 2.264, 6.508], [9.962, 4.317, 7.296], [9.363, 10.473, 12.601], [4.354, 2.448, 8.911], [2.32, 7.533, 7.994], [6.473, 6.124, 6.326], [8.878, 5.3, 6.573], [1.109, 0.936, 5.489], [4.308, 8.549, 9.703], [0.96, 6.769, 8.47], [9.624, 3.639, 8.743], [4.681, 8.892, 7.22], [5.628, 5.337, 7.477], [1.566, 1.742, 9.745], [3.78, 10.468, 5.41], [8.699, 7.753, 12.769], [1.342, 2.898, 12.386], [1.188, 9.746, 9.7], [6.557, 5.723, 21.248], [7.812, 2.221, 22.83], [9.363, 3.843, 17.917], [6.743, 2.162, 19.108], [9.28, 5.725, 21.435], [6.558, 2.221, 21.248], [6.52, 0.472, 23.204], [9.409, 7.515, 17.633], [6.518, 7.478, 23.204], [5.412, 2.442, 17.501], [5.359, 3.943, 19.636], [9.657, 5.648, 14.409], [1.265, 3.973, 23.196], [10.396, 7.473, 21.723], [2.227, 8.885, 17.035], [2.707, 5.517, 17.474], [7.975, 0.438, 19.39], [4.16, 0.763, 17.2], [9.47, 0.504, 17.898], [7.814, 9.22, 22.83], [7.836, 4.089, 19.159], [4.032, 2.224, 21.444], [6.56, 9.218, 21.246], [10.394, 3.973, 21.722], [1.266, 0.472, 23.197], [7.993, 9.435, 17.351], [9.282, 9.222, 21.436], [10.643, 3.926, 19.568], [10.489, 7.923, 15.86], [5.144, 7.476, 21.734], [10.593, 7.32, 19.58], [8.961, 7.471, 23.253], [3.706, 3.973, 23.256], [5.399, 7.469, 19.609], [6.518, 3.975, 23.205], [10.314, 5.666, 17.656], [8.959, 3.973, 23.248], [2.557, 9.222, 22.83], [2.876, 2.484, 17.372], [1.264, 7.473, 23.197], [4.859, 8.021, 15.405], [10.689, 2.301, 17.532], [6.505, 9.061, 15.994], [5.387, 5.577, 17.578], [1.597, 2.201, 19.077], [1.308, 5.717, 21.24], [3.173, 0.59, 15.515], [2.558, 5.721, 22.828], [7.813, 5.723, 22.829], [2.657, 3.955, 19.51], [5.459, 0.548, 19.541], [8.14, 2.082, 17.498], [10.395, 0.474, 21.724], [4.03, 9.226, 21.444], [3.706, 0.474, 23.259], [4.03, 5.725, 21.442], [1.305, 2.221, 21.242], [8.961, 0.472, 23.251], [5.146, 0.474, 21.735], [10.37, 9.183, 18.123], [1.411, 5.728, 19.101], [1.586, 9.168, 19.143], [6.689, 9.3, 19.168], [5.146, 3.975, 21.733], [7.905, 7.083, 15.951], [4.024, 4.039, 18.054], [7.808, 7.333, 18.857], [1.307, 9.218, 21.242], [9.278, 2.222, 21.436], [2.559, 2.222, 22.828], [3.704, 7.473, 23.257], [6.567, 5.771, 19.181], [6.665, 7.078, 13.063], [9.927, 4.345, 12.397], [10.704, 0.079, 16.062], [4.988, 0.228, 12.683], [1.216, 2.015, 15.073], [8.29, 4.452, 16.309], [2.616, 7.47, 19.253], [0.303, 7.337, 13.674], [1.695, 8.96, 14.417], [10.706, 0.645, 19.568], [5.783, 0.402, 15.794], [5.266, 9.28, 17.696], [6.972, 2.609, 15.327], [3.803, 9.519, 14.112], [3.991, 7.367, 17.505], [7.064, 5.237, 14.159], [0.123, 8.642, 11.803], [5.84, 0.47, 9.988]]}, "notes_on_the_results": {"known_limit": "Where our DFT code holds a lanthanide's 4f shell in the core, it uses pslibrary's PAW files with an added f projector. That projector was set by agreement with VASP, so a repeat in VASP isn't wholly independent. "}, "run_times": ["melt and quench of 2 cells with the learned potential PET-MAD, 64 runs (162 atoms): 2,756 to 5,917 s each on 4 vCPUs (AMD EPYC, Intel Xeon).", "r²SCAN relaxation in our DFT code, 128 runs (162 atoms): 117 to 657 s each on 16 vCPUs (AMD EPYC, Intel Xeon).", "HSE06 single point in our DFT code, 3 runs (162 atoms): 577 to 1,061 s each on 16 vCPUs (AMD EPYC, Intel Xeon)."]}